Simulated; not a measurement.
{"formula": "VFe3Co", "space_group": "P2_1/m", "property": "magnetic ground state among collinear orders", "method": {"name": "r²SCAN", "program": "dft", "known_error": "On metals of V to Ni other than oxides and halides in our tests, it told rightly whether a magnet has a net moment or is an antiferromagnet in 82 of 96, made strong magnets' net moments 14% too large on average, and gave moments to 13 of 22 that have no magnetic order. Its competing phases and elements may have used any of our builds. Put on one zero, their energies agreed within 0.13 meV per atom in nine of ten, but about one magnetic run in fifty ended in another state."}, "notes": ["The moments are spins alone, and a site's is that within a sphere whose radius is about 0.4 of its atom's shortest bond.", "A label such as Fe1 counts that element's sites, in the structure's order.", "Moments that are too large can reverse the polarisation's sign, as they do in iron.", "r²SCAN puts the magnetic metals Cr, Fe and Co too low in energy beside many of their compounds, so one that has been made can seem unstable, most of all where that element is among its competing phases.", "In our tests r²SCAN made most magnetic metals' net moments too large, a few by over half. A weak moment can be several times too large, and even a large one may not be real."], "caution": "Some of these results are doubtful; see the notes after them.", "structure": {"cell": {"a": 4.753, "b": 4.078, "c": 6.294, "beta": 102.69}, "sites": [["V", "2e", 0.0522, 0.25, 0.3447], ["Fe", "2e", 0.2563, 0.25, 0.7542], ["Fe", "2e", 0.6502, 0.25, 0.5475], ["Fe", "2e", 0.8439, 0.25, 0.9479], ["Co", "2e", 0.452, 0.25, 0.1469]], "relaxed_in": "r²SCAN", "starting_structure": "a calculated one from the Alexandria database"}, "values": {"magnetic_order": "ferrimagnetic", "kind_of_order_is_decided_in_this_method": true, "net_moment_μB_per_formula_unit": 8.08, "magnetisation_T": 1.58, "site_moments_μB": {"V": -1.36, "Fe1": 2.78, "Fe2": 2.64, "Fe3": 2.82, "Co": 1.95}, "spin_polarisation_at_fermi_level_percent": -3, "list_of_orders": [{"order": "the ground state's order (spins opposed in none of the Co–Fe1 pairs at 2.44 Å, none of the Co–Fe3 pairs at 2.47 Å, all of the Fe3–V pairs at 2.48 Å, none of the Fe2–Fe2 pairs at 2.49 Å and all of the Fe2–V pairs at 2.49 Å)", "energy_meV_per_magnetic_atom": 0}, {"order": "spins opposed in none of the Co–Fe1 pairs at 2.44 Å, none of the Co–Fe3 pairs at 2.47 Å, all of the Fe3–V pairs at 2.48 Å, none of the Fe2–Fe2 pairs at 2.49 Å and none of the Fe2–V pairs at 2.49 Å (0.7 μB on V)", "energy_meV_per_magnetic_atom": 142}, {"order": "spins opposed in half of the Co–Fe1 pairs at 2.44 Å, half of the Co–Fe3 pairs at 2.47 Å, all of the Fe3–V pairs at 2.48 Å, none of the Fe2–Fe2 pairs at 2.49 Å and all of the Fe2–V pairs at 2.49 Å", "energy_meV_per_magnetic_atom": 146}, {"order": "spins opposed in all of the Co–Fe1 pairs at 2.44 Å, 1/3 of the Co–Fe3 pairs at 2.47 Å, none of the Fe3–V pairs at 2.48 Å, none of the Fe2–Fe2 pairs at 2.49 Å and all of the Fe2–V pairs at 2.49 Å", "energy_meV_per_magnetic_atom": 177}]}, "ground_state": {"method": "r²SCAN", "program": "dft", "energy_above_hull_meV_per_atom": 35}, "notes_on_the_results": {"notes": ["By their coarse meshes of k-points, the list's energies can be several meV off.", "The polarisation is averaged over about 0.1 eV, and is negative since it favours the minority spin.", "Spins are parallel out to 2.44 Å, and opposed in all of the Fe3–V pairs at 2.48 Å and in none of the Fe2–Fe2 pairs at 2.49 Å.", "This is the lowest state found from 63 collinear starts. The list's distances and energies, per V or Fe or Co atom, are from rougher runs with fewer k-points, on the structure relaxed from parallel spins. Some spins of a parallel start turned over by themselves, so there is no relaxed parallel state to compare with. The list leaves out further states, from +149 up."]}}